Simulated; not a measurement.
{"formula": "C7H7N5S", "space_group": "C2/c", "property": "refractive index and optical absorption", "method": {"name": "r²SCAN+rVV10 by independent particles, moved to HSE06's gap, without excitons, local fields, phonons or spin–orbit coupling", "program": "dft", "known_error": "In our tests on three crystals of molecules or rare-gas atoms the refractive index was 6 to 9% too high, partly because their relaxed cells are denser than the measured ones."}, "notes": ["Local fields, which are strong in a molecule or a molecular ion, would lower the index most along its bonds, and can halve the birefringence.", "The onsets rest on HSE06's gap, which is too narrow in such crystals, and leave out excitons, which lower a real edge and so take back much of that error, or reverse it. In our two tests, that gap lay 0.3 and 0.4 eV above the measured edge of absorption.", "Coordinates of k are in the reciprocal axes of the conventional cell.", "The remaining notes are on the crystal's structure and ground state.", "In a crystal of molecules, the gap in r²SCAN+rVV10 was typically 35 to 45% narrower than by G₀W₀ in our tests."], "values": {"refractive_index_at_long_wavelengths": 1.89, "electronic_permittivity": 3.58, "refractive_index_at_589_nm": 1.98, "refractive_index_at_589_nm_by_polarisation": {"at 30° from a": 1.6, "along b": 2.03, "at 24° from c": 2.25}, "birefringence_at_long_wavelengths": 0.54, "birefringence_at_589_nm": 0.656, "abbe_number": 12, "onset_of_direct_absorption_at_1_per_μm_eV": 3.2, "onset_above_band_gap_eV": 0.01, "onset_of_direct_absorption_at_10_per_μm_eV": 3.31, "direct_absorption_at_589_nm_per_μm": 0, "efficiency_of_an_ideal_solar_cell_0.5_μm_thick_by_direct_absorption_percent": 2.8}, "structure": {"cell": {"a": 7.485, "b": 14.607, "c": 14.845, "beta": 95.81}, "sites": [["C", "8f", 0.007, 0.208, 0.027], ["C", "8f", 0.011, 0.3565, 0.5229], ["C", "8f", 0.0721, 0.2294, 0.3959], ["C", "8f", 0.092, 0.3848, 0.4475], ["C", "8f", 0.1236, 0.32, 0.382], ["C", "8f", 0.1851, 0.0912, 0.8174], ["C", "8f", 0.2079, 0.3395, 0.2999], ["H", "8f", -0.0127, 0.4052, 0.5756], ["H", "8f", 0.0471, 0.1382, 0.0133], ["H", "8f", 0.0944, 0.1767, 0.3472], ["H", "8f", 0.1216, 0.2214, 0.8747], ["H", "8f", 0.1323, 0.4553, 0.4418], ["H", "8f", 0.1731, 0.4499, 0.7403], ["H", "8f", 0.1813, 0.0319, 0.1712], ["N", "8f", 0.0382, 0.2703, 0.9639], ["N", "8f", 0.173, 0.1829, 0.8221], ["N", "8f", 0.1994, 0.4908, 0.796], ["N", "8f", 0.236, 0.2259, 0.7512], ["N", "8f", 0.2373, 0.4232, 0.2618], ["S", "8f", 0.1296, 0.0108, 0.8899]], "relaxed_in": "r²SCAN+rVV10", "starting_structure": "a measured one from the Crystallography Open Database"}, "ground_state": {"method": "r²SCAN+rVV10", "program": "dft", "energy_above_hull_meV_per_atom": 242, "magnetic_order": "none"}, "notes_on_the_results": {"notes": ["Every transition is moved up by 0.75 eV, which makes the least direct gap 3.20 eV, as in HSE06. That is also its band gap.", "The transition across r²SCAN+rVV10's least direct gap, at the zone-boundary point k = (0, 1, 0), is weak: its Kane energy 2|p|²/m is 0.49 eV, as a mean over polarisations. The first transition at that point whose mean Kane energy is 1 eV or more lies 1.69 eV higher.", "Some polarisation reaches 1 per μm at 3.20 eV, and at 3.40 eV all of them do, a spread of 0.20 eV. The first polarisation lies at 9° from c and the last at 25° from a, 79° apart.", "Up to 10 eV, the mean ε₂, smoothed by 0.1 eV, has 5 peaks, of which the lowest in energy and the most prominent are 2.3 at 3.5 eV, 5.5 at 5.3 eV, 2.7 at 6.2 eV and 2.1 at 8.2 eV.", "Sunlight (AM1.5G) offers 1.1 mA/cm² above the band gap of 3.20 eV, of which a film 500 nm thick on a mirror, with no reflection at its front, absorbs 1.1. With only the radiative loss of a perfect absorber with that gap, a film's efficiency would be 2.8%."]}, "run_times": {"this_property": ["HSE06 single point with band energies (80 atoms, 12 k-points, bands at 4 k-points): 49 s on 32 vCPUs (Intel Xeon).", "r²SCAN+rVV10 single point with independent-particle optics (80 atoms, 24 k-points, 326 bands, k·p interpolation between the k-points): 64 s on 16 vCPUs (Intel Xeon).", "r²SCAN+rVV10 single point with independent-particle optics (80 atoms, 24 k-points, 1 k-point for the optics, 104 empty bands): 53 s on 16 vCPUs (Intel Xeon).", "Together these used 57 vCPU-minutes."]}}